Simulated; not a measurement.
{"formula": "C8H12BrN3O3S", "space_group": "P2_1", "property": "orbital make-up of the electronic states", "method": {"name": "r²SCAN+rVV10, with Löwdin's projections of the states", "program": "our DFT code", "known_error": "In our tests on 61 crystals, our DFT code and VASP agreed within 0.05 eV on a centre and 1 point on a share nine times in ten, but another choice of orbitals often changes a share by 10 to 60% of itself, and typically moves a centre by 0.1 eV, or by 0.3 for an early metal's d and 0.7 for a metal's p."}, "notes": ["Our DFT code projects the states on free atoms' orbitals, made orthogonal by Löwdin's method, and our own script averages over energy, so counts and shares are approximate.", "A shell's centre is the mean energy of the middle 80% of its filled states, over all its element's atoms, and its marks are the means around their 10% and 90% points. Its count includes its share of the bonds, so a formally empty shell has one too.", "Energies are from the valence-band top, and states are counted down to −12 eV. A shell may have gaps between its marks, so its centre is a mean and needn't be a level. Weight in a distant band can pull a mark far out, and the centre too.", "The shares of the highest filled and the lowest empty state are means over any states that are degenerate with them. Those within 0.3 eV can differ, since a flatter band nearby can outweigh that state.", "The rest of the states lies in shells that aren't named, such as most elements' outer s, or in no orbital, as between the atoms.", "These states are calculated without spin–orbit coupling, which would split Br 4p.", "The remaining notes are on the crystal's structure and ground state.", "In a crystal of molecules, the gap in r²SCAN+rVV10 was typically 35 to 45% narrower than by G₀W₀ in our tests."], "caution": "Some of these results are doubtful; see the notes after them.", "structure": {"cell": {"a": 5.515, "b": 12.191, "c": 8.327, "beta": 104.14}, "sites": [["C", "2a", 0.0034, 0, 0.1725], ["C", "2a", 0.0261, 0.228, 0.1352], ["C", "2a", 0.1009, 0.4895, 0.4781], ["C", "2a", 0.1217, 0.6815, 0.7753], ["C", "2a", 0.1695, 0.158, 0.0596], ["C", "2a", 0.2764, 0.5203, 0.6437], ["C", "2a", 0.3949, 0.6356, 0.4473], ["C", "2a", 0.4793, 0.7532, 0.4405], ["H", "2a", 0.0334, 0.3158, 0.1203], ["H", "2a", 0.0784, 0.9581, 0.5099], ["H", "2a", 0.1907, 0.4294, 0.4142], ["H", "2a", 0.2425, 0.7301, 0.7189], ["H", "2a", 0.2386, -0.0037, 0.0147], ["H", "2a", 0.2751, 0.8183, 0.2365], ["H", "2a", 0.3504, 0.2747, 0.9618], ["H", "2a", 0.3699, 0.4484, 0.7091], ["H", "2a", 0.3199, 0.2565, 0.5025], ["H", "2a", 0.3836, 0.8077, 0.51], ["H", "2a", 0.414, 0.1393, 0.9147], ["H", "2a", 0.4906, 0.5832, 0.3753], ["O", "2a", 0.0029, 0.9005, 0.1957], ["O", "2a", 0.4531, 0.5958, 0.6159], ["O", "2a", 0.4414, 0.7857, 0.2729], ["N", "2a", 0.1325, 0.5712, 0.7548], ["N", "2a", 0.1408, 0.048, 0.0755], ["N", "2a", 0.3265, 0.1929, 0.9753], ["S", "2a", 0.0615, 0.6168, 0.3646], ["Br", "2a", 0.4824, 0.9388, 0.8545]], "relaxed_in": "r²SCAN+rVV10", "starting_structure": "a measured one from the Crystallography Open Database"}, "values": {"filled_shells": {"C 2p": {"electrons_per_atom": 2.5, "centre_eV": -6.06, "lower_mark_eV": -9.7, "upper_mark_eV": -2.4}, "H 1s": {"electrons_per_atom": 0.6, "centre_eV": -6.44, "lower_mark_eV": -10.1, "upper_mark_eV": -2.5}, "O 2p": {"electrons_per_atom": 4.6, "centre_eV": -4.08, "lower_mark_eV": -8.4, "upper_mark_eV": -1.5}, "N 2p": {"electrons_per_atom": 3.4, "centre_eV": -6.12, "lower_mark_eV": -10.1, "upper_mark_eV": -1.5}, "S 3p": {"electrons_per_atom": 4.0, "centre_eV": -2.17, "lower_mark_eV": -6.4, "upper_mark_eV": -0.1}, "Br 4p": {"electrons_per_atom": 5.7, "centre_eV": -0.68, "lower_mark_eV": -1.2, "upper_mark_eV": -0.4}}, "shares_within_0.3_eV_of_the_valence_band_top_percent": {"S 3p": 62, "Br 4p": 16, "C 2p": 7, "O 2p": 6, "H 1s": 5, "N 2p": 2, "the rest": 2}, "shares_within_0.3_eV_of_the_conduction_band_bottom_percent": {"C 2p": 65, "N 2p": 28, "S 3p": 1, "O 2p": 1, "H 1s": 1, "the rest": 5}, "shares_of_the_highest_filled_state_percent": {"S 3p": 64, "Br 4p": 16, "C 2p": 7, "O 2p": 5, "H 1s": 5, "N 2p": 2, "the rest": 2}, "shares_of_the_lowest_empty_state_percent": {"C 2p": 64, "N 2p": 28, "S 3p": 1, "H 1s": 1, "O 2p": 1, "the rest": 5}}, "ground_state": {"method": "r²SCAN+rVV10", "program": "our DFT code", "energy_above_hull_meV_per_atom": 202, "magnetic_order": "none"}, "notes_on_the_results": {"notes": ["What a shell has below the lowest energy that is counted, as in the 2s bands of N, O and F, is left out, so its count can be short. That limit may run through a band here, so the marks and centres of H 1s and N 2p may depend on it."]}, "run_times": {"this_property": ["Our DFT code, r²SCAN+rVV10 single point with density of states (56 atoms, 45 k-points, 385-point k-mesh for the density of states): 1.9 min on 16 vCPUs (AMD EPYC)."]}}